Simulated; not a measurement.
{"formula": "C21H14BrClN2", "space_group": "P-1", "property": "point defect", "of": {"defect": "H vacancy", "site": ["H", "2i", 0.3028, 0.8957, 0.0947]}, "method": {"name": "r²SCAN+rVV10 supercell at one k-point, searched from several starting structures in PBEsol, corrected for its size, and set against HSE06's band edges", "program": "VASP 6.6.1, with our DFT code for the band edges and the permittivity, and pydefect 0.10.1 for the correction"}, "notes": ["The remaining notes are on the crystal's structure and ground state.", "In a crystal of molecules, the gap in r²SCAN+rVV10 was typically 35 to 45% narrower than by G₀W₀ in our tests."], "caution": "Some of these results are doubtful; see the notes after them.", "structure": {"cell": {"a": 5.809, "b": 8.802, "c": 16.182, "alpha": 85.43, "beta": 85.9, "gamma": 87.03}, "sites": [["C", "2i", 0.0049, 0.2645, 0.3325], ["C", "2i", 0.026, 0.6347, 0.2248], ["C", "2i", 0.0442, 0.0752, 0.851], ["C", "2i", 0.0648, 0.6368, 0.7327], ["C", "2i", 0.1664, 0.8447, 0.1353], ["C", "2i", 0.1757, 0.3395, 0.3689], ["C", "2i", 0.1865, 0.2877, 0.762], ["C", "2i", 0.19, 0.6022, 0.8778], ["C", "2i", 0.2029, 0.6991, 0.1734], ["C", "2i", 0.2205, 0.142, 0.8], ["C", "2i", 0.2253, 0.6608, 0.7952], ["C", "2i", 0.2276, 0.1691, 0.4968], ["C", "2i", 0.3092, 0.2844, 0.4392], ["C", "2i", 0.3352, 0.6365, 0.9375], ["C", "2i", 0.3536, 0.1161, 0.5635], ["C", "2i", 0.352, 0.7053, 0.4825], ["C", "2i", 0.413, 0.7529, 0.7735], ["C", "2i", 0.4392, 0.2132, 0.1676], ["C", "2i", 0.4362, 0.8213, 0.4272], ["C", "2i", 0.4813, 0.2709, 0.0858], ["C", "2i", 0.4795, 0.6538, 0.5493], ["H", "2i", 0.0509, 0.8496, 0.6519], ["H", "2i", 0.0446, 0.5322, 0.8965], ["H", "2i", 0.0719, 0.9614, 0.8807], ["H", "2i", 0.0626, 0.1214, 0.4896], ["H", "2i", 0.1906, 0.6555, 0.4728], ["H", "2i", 0.3028, 0.8957, 0.0947], ["H", "2i", 0.3031, 0.5937, 1.0017], ["H", "2i", 0.322, 0.3402, 0.7215], ["H", "2i", 0.2911, 0.0265, 0.6079], ["H", "2i", 0.2942, 0.1422, 0.1853], ["H", "2i", 0.3671, 0.636, 0.1644], ["H", "2i", 0.3851, 0.0808, 0.7896], ["H", "2i", 0.4154, 0.564, 0.5932], ["H", "2i", 0.4448, 0.7981, 0.7097], ["N", "2i", 0.0638, 0.4891, 0.2677], ["N", "2i", 0.2101, 0.4768, 0.3294], ["Br", "2i", 0.2896, 0.2184, 0.0029], ["Cl", "2i", 0.2735, 0.8916, 0.3454]], "relaxed_in": "r²SCAN+rVV10", "starting_structure": "a measured one from the Crystallography Open Database"}, "values": {"host_band_gap_eV": 4.02, "stable_charges": [1, 0, -1], "further_charges_may_be_stable": true, "transition_levels": [{"charges": "+1/0", "above_valence_band_eV": 0.56, "below_conduction_band_eV": 3.45}, {"charges": "0/-1", "above_valence_band_eV": 3.21, "below_conduction_band_eV": 0.8}], "formation_energy_with_fermi_level_at_valence_band_top_eV": {"+1": 1.75, "0": 2.31, "-1": 5.52}, "formation_energy_with_fermi_level_in_mid_gap_eV": 2.31, "growth_for_these_energies": {"chemical_potentials_from_elements_at_0_K_eV": {"H": -0.32}, "in_equilibrium_with": ["the phases into which the crystal would decompose, in its place", "elemental C", "solid CH₄ from the Materials Project"]}, "unpaired_electrons": {"+1": 0, "0": 1, "-1": 0}, "capture_of_a_carrier": {"charge_before": -1, "captures": "hole", "zero_phonon_line_eV": 3.21, "relaxation_energy_eV": 0.5, "mean_phonon_energy_meV": 104, "huang_rhys_factor": null, "classical_barrier_to_nonradiative_capture_eV": 3.68, "emission_peak_if_radiative_eV": 2.71, "emission_width_at_300_K_eV": 0.55}}, "ground_state": {"method": "r²SCAN+rVV10", "program": "our DFT code", "energy_above_hull_meV_per_atom": 283, "magnetic_order": "none"}, "notes_on_the_results": {"notes": ["Charges from +3 to −1 were calculated, in a supercell of 156 atoms whose images lie 10.3 Å apart. There, at one mean-value k-point, away from Γ, VASP relaxed eleven defect structures with PBEsol, and then, with r²SCAN+rVV10, the best at each charge that the defect held. A relaxation stops, often at its first step in the second functional, once it is predicted to gain under 4 meV more in the first or 8 meV in the second, and that gain is counted. One that runs out of steps may have up to 50 meV left. The size correction (after Kumagai and Oba) uses a static permittivity of 2.6 to 4.2 by axis. Of two sites it is on the one that is lowest at a charge of +1, by 1.44 eV in PBEsol. Its other charges were started only there, and on another site its levels may differ. Of the 14 sites that H has, only three were calculated.", "Aligned by the mean electrostatic potential, HSE06's valence-band top lies 0.35 eV below r²SCAN+rVV10's, and its conduction-band bottom 0.36 eV above r²SCAN+rVV10's, whose gap is 3.30 eV with the supercell's settings. Unless it is said below, a deep level stays put while those edges move, so its depth changes by that edge's shift.", "At a charge of +1, one H atom nearby moves 1.4 Å, to lie between two empty sites, and then has 1 C at 1.08 Å, while 3 other H atoms move 0.7 to 1.1 Å, and one Br and one C have formed a bond of 1.96 Å. At a charge of 0, with one unpaired electron and 70% of the atoms' spin on one C, its nearest C (at first 1.08 Å away) moves by under 0.05 Å on average. At a charge of −1, its nearest C (at first 1.08 Å away) moves about 0.1 Å inwards.", "By these energies the crystal can't form from Br₂, Cl₂, H₂ and N₂ at 1000 K and 1 bar (−1.08 eV for Br, −1.20 eV for Cl, −0.71 eV for H and −1.03 eV for N), so, of the growths that its competing phases allow, the one that needs the least of those gases is taken, whether or not it is the best. These energies put the crystal 283 meV per atom above its competing phases of other formulas, so it is taken as level with them, which narrows the chemical potentials' range or fixes them.", "At a charge of −1 the defect can capture a hole from the valence-band top, which frees 3.21 eV. The atoms then move, by 2.5 amu^½ Å in mass-weighted distance, and give 0.50 eV to phonons, so the emission peaks at 2.71 eV. Of that relaxation, 0.02 eV is the correction for the cell's size, mostly for the ions' polarisation beyond it. The motion and its forces are only those within the cell. By the forces that set off that motion, the phonons' mean energy is 104 meV, and so the Huang–Rhys factor is 4.8. That makes the band 0.54 eV wide at half its height in the cold, and 0.55 eV at 300 K. The two states' parabolas cross 3.7 eV up, which is the classical barrier to capture without light. Any error in HSE06's gap passes into these energies. Stiff modes rule the phonons' mean energy, and far softer ones the atoms' motion, so that Huang–Rhys factor can't be trusted. In our tests in GaN, this method's emission peaks were 0.15 to 0.9 eV too low.", "It didn't settle on every site, so a lower one may have been missed.", "A separate search, for the crystal's doping limits, found this defect lower, with a formation energy at the valence-band top of 5.07 eV at a charge of −1, though perhaps on another site. So a stable charge or a level may be missing or wrong here.", "No growth is in equilibrium with so unstable a crystal. Its own atoms' chemical potentials are on average 0.28 eV higher than those that are used, and one element's may be many times that, which would shift the formation energies, but not the levels.", "Only the nearest neighbours are listed, so longer bonds may be left out. HSE06 often makes so wide a gap too narrow, by a few tenths of an eV or, in the widest, by over 2 eV, so levels may lie further from one edge or both than is given, and one just inside the true gap may be missed. The edges' error also passes into the formation energies of charged states, and of those with a shallow or localised carrier.", "The remaining notes are on the crystal's structure and ground state.", "Its volume ends 7% smaller than in the measured structure from which it began. The calculation leaves out thermal and zero-point expansion."], "on_the_method": {"known_error": "This sort of defect wasn't checked systematically, but donors' levels deeper than 0.1 eV were 0.4 eV from measured ones on average, and anion vacancies' 0.6 eV; formation energies were 0.5 eV off for Schottky and Frenkel pairs, nearly all in halides, and a like calculation of neutral oxygen vacancies was 0.8 eV off."}}, "run_times": {"this_property": ["Our DFT code, r²SCAN single point, 2 runs (78 atoms): 12 s (12 k-points) and 40 s (56 k-points) on 16 vCPUs (Intel Xeon).", "Our DFT code, r²SCAN single point with band energies, 4 runs (78 atoms): from 16 s (24 k-points, bands at 4 k-points) to 74 s (12 k-points, bands at 59 k-points) on 16 vCPUs (Intel Xeon), summing to 2.6 min.", "Our DFT code, HSE06 single point with band energies (78 atoms, 8 k-points, bands at 4 k-points): 5.5 min on 32 vCPUs (Intel Xeon).", "Our DFT code, r²SCAN DFPT Γ-point phonons, permittivity and Born charges with their ground state (78 atoms, 12 k-points, further k-points of its own for the field's response): 4.8 min on 16 vCPUs (Intel Xeon).", "pydefect, finite-size charge corrections, 10 runs: 3 to 5 s each on 4 vCPUs (AMD EPYC), summing to 37 s.", "Its runs, timed or not, include those on the perfect crystal, and any on an element, but not those behind its hull of competing phases."]}}